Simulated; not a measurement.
{"formula": "IrPd3Al4", "space_group": "P4/mmm", "property": "plasma frequency and Fermi velocity", "method": {"name": "r²SCAN", "program": "The DFT code and BoltzTraP2 26.3.1", "known_error": "In our tests on 28 metals, its plasma frequencies missed the measured ones by 13% in the median and were mostly too high, most of all in the magnets Fe and FeSn, at 1.7 and 2.6 times the measured."}, "notes": ["BoltzTraP2 interpolated the bands from 432 irreducible k-points. The sums over the Fermi surface are at 300 K, without spin–orbit coupling. The plasma frequency is Drude's, unscreened. All electrons are taken to have one mean free path λ, which isn't calculated. Correlations that make electrons heavier are left out."], "values": {"plasma_frequency_eV": 6.34, "rms_fermi_velocity_1e5_m_per_s": 8.93, "resistivity_times_mean_free_path_1e-16_ohm_m2": 11.2, "lowest_plasma_frequency_eV": 6.22, "highest_plasma_frequency_eV": 6.58, "resistivity_times_mean_free_path_along_best_axis_1e-16_ohm_m2": 11.2, "resistivity_times_mean_free_path_along_worst_axis_1e-16_ohm_m2": 11.2}, "structure": {"cell": {"a": 2.977, "c": 12.639}, "sites": [["Ir", "1a", 0, 0, 0], ["Pd", "1b", 0, 0, 0.5], ["Pd", "2g", 0, 0, 0.2484], ["Al", "2h", 0.5, 0.5, 0.1219], ["Al", "2h", 0.5, 0.5, 0.3749]], "relaxed_in": "r²SCAN", "starting_structure": "a calculated one from the Alexandria database"}, "ground_state": {"method": "r²SCAN", "program": "dft", "energy_above_hull_meV_per_atom": 33, "magnetic_order": "none"}, "notes_on_the_results": {"notes": ["The plasma frequency is 6.22 eV in the ab plane and 6.58 along c, with a root mean square of 6.34. On their own k-mesh, these sums have 0.27 states per eV and atom at the Fermi level."]}, "run_times": {"this_property": ["r²SCAN single point with band energies, 2 runs (8 atoms, 392 k-points): 11 s (bands at 84 k-points) and 16 s (bands at 198 k-points) on 4 vCPUs (AMD EPYC).", "r²SCAN single point with band energies, 3 runs (8 atoms, 392 k-points): from 9 s to 11 s (both of those: bands at 320 k-points) on 16 vCPUs (AMD EPYC), summing to 31 s.", "BoltzTraP2, band interpolation and Boltzmann transport, 3 runs (8 atoms): from 10 s (4 bands, 84 irreducible k-points) to 13 s (6 bands, 432 irreducible k-points) on 4 vCPUs (AMD EPYC), summing to 35 s.", "Together these used 12 vCPU-minutes."]}}